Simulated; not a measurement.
{"formula": "TiPtCu", "space_group": "I4mm", "property": "Bader charges", "method": {"name": "r²SCAN, with Bader's analysis of the density", "program": "our DFT code", "known_error": "In our tests on over 100 crystals, our DFT code's and VASP's mean charges of an element differed by 0.01 e in the median, and by about 0.3 e at most, in perchlorates, where our DFT code's match a calculation with all the electrons."}, "notes": ["A Bader charge is not an oxidation state: in a salt it's usually smaller, and in an alloy it also counts how the atoms share the space.", "Our own script averages the atoms' charges, and gives any maximum of the density on a bond between two like atoms of a non-metal or metalloid to those atoms.", "Electrons between the atoms, as in an electride, count as an atom's unless the density has a maximum there.", "The values leave out spin–orbit coupling."], "structure": {"cell": {"a": 3.267, "c": 8.078}, "sites": [["Ti", "2a", 0, 0, 0], ["Pt", "2a", 0, 0, 0.3402], ["Cu", "2a", 0, 0, 0.6694]], "relaxed_in": "r²SCAN", "starting_structure": "a calculated one, made by putting other elements into a structure from the Materials Project or the Crystallography Open Database and relaxing it with the learned potential PET-OMat"}, "values": {"mean_charges_e": {"Ti": 1.57, "Pt": -1.34, "Cu": -0.23}, "mean_basin_volumes_Å3": {"Ti": 9.3, "Pt": 20.7, "Cu": 13.1}}, "ground_state": {"method": "r²SCAN", "program": "our DFT code", "energy_above_hull_meV_per_atom": 0, "magnetic_order": "none"}, "run_times": {"this_property": ["Our DFT code, r²SCAN single point with Bader charges (3 atoms, 4,800 k-points): 36 s on 4 vCPUs (AMD EPYC)."]}}